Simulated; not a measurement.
{"formula": "RbHSO4", "space_group": "Pc", "property": "refractive index and optical absorption", "method": {"name": "r²SCAN by independent particles, moved to HSE06's gap, without excitons, local fields, phonons or spin–orbit coupling", "program": "dft", "known_error": "In our tests on 54 crystals with direct gaps over 1.2 eV, it missed the refractive index measured below the gap by 3% on average, while Abbe numbers were about a quarter too high, and absorption near the edge was often only half the measured."}, "notes": ["The onsets share the error of HSE06's gap. In our tests on 19 crystals other than halides to which it gave over 6 eV, HSE06 missed the measured gap, mostly an edge of absorption, by 0.65 eV on average, and was usually too narrow.", "The remaining notes are on the crystal's structure and ground state.", "The gap in r²SCAN is typically 20 to 30% too narrow, by our tests."], "values": {"refractive_index_at_long_wavelengths": 1.51, "electronic_permittivity": 2.29, "refractive_index_at_589_nm": 1.52, "refractive_index_at_589_nm_by_polarisation": {"along c": 1.51, "perpendicular to the bc plane": 1.52, "along b": 1.53}, "birefringence_at_long_wavelengths": 0.022, "birefringence_at_589_nm": 0.023, "abbe_number": 87, "onset_of_direct_absorption_at_1_per_μm_eV": 8.7, "onset_above_band_gap_eV": 1.33, "onset_of_direct_absorption_at_10_per_μm_eV": 9.56, "direct_absorption_at_589_nm_per_μm": 0, "efficiency_of_an_ideal_solar_cell_0.5_μm_thick_by_direct_absorption_percent": 0.0}, "measured": ["Measured on RbHSO4 (orthorhombic): refractive index 1.473 (at 589 nm).", "Measured on RbHSO4 (P21/c): refractive index 1.473.", "Measured on RbHSO4 (phase not stated): refractive index 1.473 (at 589 nm, orthorhombic).", "Measured on RbHSO4 (P21/c): refractive index 1.473 (at 589 nm, only one index listed).", "Measured on RbHSO4 (rhombic): refractive index 1.473 (single value listed)."], "structure": {"cell": {"a": 14.347, "b": 4.585, "c": 14.774, "beta": 120.9}, "sites": [["Rb", "2a", 0, 0.0139, 0], ["Rb", "2a", 0.2508, 0.4184, 0.3296], ["Rb", "2a", 0.5001, 0.1557, 0.7511], ["Rb", "2a", 0.7466, 0.4088, 0.579], ["H", "2a", 0.0035, 0.4313, 0.3046], ["H", "2a", 0.246, 0.0214, 0.0222], ["H", "2a", 0.4974, 0.4032, 0.0653], ["H", "2a", 0.7553, 0.0144, 0.2772], ["S", "2a", 0.2527, 0.4548, 0.0855], ["S", "2a", 0.4991, 0.0201, 0.9874], ["S", "2a", 0.7475, 0.4455, 0.3338], ["S", "2a", 0.997, 0.0084, 0.743], ["O", "2a", 0.0398, 0.2364, 0.3313], ["O", "2a", 0.0908, 0.0946, 0.7362], ["O", "2a", 0.1567, 0.4726, 0.5906], ["O", "2a", 0.215, 0.2211, 0.9947], ["O", "2a", 0.2911, 0.2993, 0.5492], ["O", "2a", 0.3397, 0.3263, 0.1823], ["O", "2a", 0.4004, 0.0961, 0.8892], ["O", "2a", 0.4972, 0.1922, 0.0797], ["O", "2a", 0.5011, 0.2828, 0.5177], ["O", "2a", 0.5973, 0.1054, 0.9883], ["O", "2a", 0.6596, 0.3179, 0.3426], ["O", "2a", 0.7105, 0.3031, 0.7617], ["O", "2a", 0.7831, 0.2167, 0.2775], ["O", "2a", 0.8438, 0.4912, 0.9354], ["O", "2a", 0.9096, 0.1176, 0.146], ["O", "2a", 0.9586, 0.2433, 0.7838]], "relaxed_in": "r²SCAN", "starting_structure": "a calculated one from the Materials Project"}, "ground_state": {"method": "r²SCAN", "program": "dft", "energy_above_hull_meV_per_atom": 0, "magnetic_order": "none"}, "notes_on_the_results": {"notes": ["Every transition is moved up by 1.15 eV, which makes the least direct gap 7.43 eV, as in HSE06. The band gap in HSE06 is 7.37 eV, and without phonons nothing is absorbed between the two.", "The transition across r²SCAN's least direct gap, at Γ, is forbidden or nearly so: its Kane energy 2|p|²/m is under 0.01 eV. The first transition at that point whose mean Kane energy is 1 eV or more lies 1.89 eV higher.", "Direct absorption that is under 1 per μm, but can still matter in a thick piece, begins at the least direct gap of 7.43 eV.", "Some polarisation reaches 1 per μm at 8.50 eV, and at 9.03 eV all of them do, a spread of 0.52 eV. The first polarisation lies along b and the last at 10° from c, 90° apart.", "Up to 14 eV, the mean ε₂, smoothed by 0.1 eV, has peaks of 2.7 at 11.0 eV and 2.6 at 11.8 eV."]}, "run_times": {"this_property": ["HSE06 single point with band energies (56 atoms, 12 k-points, bands at 6 k-points): 1.9 min on 32 vCPUs (Intel Xeon).", "r²SCAN single point with independent-particle optics (56 atoms, 24 k-points, 12-point k-mesh for the optics, 346 bands, k·p interpolation between the k-points): 89 s on 16 vCPUs (Intel Xeon).", "r²SCAN single point with independent-particle optics (56 atoms, 24 k-points, 1 k-point for the optics, 118 empty bands): 60 s on 16 vCPUs (Intel Xeon).", "Together these used 1.7 vCPU-hours."]}}